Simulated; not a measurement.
{"formula": "Ba3CdTe2O9", "space_group": "P-3m1", "property": "Bader charges", "method": {"name": "r²SCAN, with Bader's analysis of the density", "program": "our DFT code", "known_error": "In our tests on over 100 crystals, our DFT code's and VASP's mean charges of an element differed by 0.01 e in the median, and by about 0.3 e at most, in perchlorates, where our DFT code's match a calculation with all the electrons."}, "notes": ["Sites are numbered by element in the order of the structure's list, and are given only where an element's atoms differ by 0.05 e or more.", "A Bader charge is not an oxidation state: in a salt it's usually smaller, and in an alloy it also counts how the atoms share the space.", "Our own script averages the atoms' charges, and gives any maximum of the density on a bond between two like atoms of a non-metal or metalloid to those atoms.", "Electrons between the atoms, as in an electride, count as an atom's unless the density has a maximum there.", "The values leave out spin–orbit coupling."], "caution": "The crystal's structure or ground state is in some doubt; see the notes after the results.", "values": {"mean_charges_e": {"Ba": 1.62, "Cd": 1.37, "Te": 2.78, "O": -1.31}, "charges_of_unlike_sites_e": {"O1": -1.27, "O2": -1.33}, "mean_basin_volumes_Å3": {"Ba": 23.1, "Cd": 13.3, "Te": 10.8, "O": 13.7}}, "structure": {"cell": {"a": 5.998, "c": 7.306}, "sites": [["Ba", "1a", 0, 0, 0], ["Ba", "2d", "1/3", "2/3", 0.3334], ["Cd", "1b", 0, 0, 0.5], ["Te", "2d", "1/3", "2/3", 0.8279], ["O", "3e", 0.5, 0, 0], ["O", "6i", 0.1781, 0.8219, 0.6778]], "relaxed_in": "r²SCAN", "starting_structure": "a calculated one from the Alexandria database"}, "ground_state": {"method": "r²SCAN", "program": "our DFT code", "energy_above_hull_meV_per_atom": 87, "magnetic_order": "none"}, "notes_on_the_results": {"notes": ["The remaining notes are on the crystal's structure and ground state.", "The ground state's bands, in r²SCAN, touch or overlap only slightly, and that functional can close a real gap."]}, "run_times": {"this_property": ["Our DFT code, r²SCAN single point with Bader charges (15 atoms, 525 k-points): 15 s on 16 vCPUs (Intel Xeon)."]}}